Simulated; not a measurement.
{"formula": "Sc2Co3Ge4", "space_group": "Cmce", "property": "Bader charges", "method": {"name": "r²SCAN, with Bader's analysis of the density", "program": "our DFT code", "known_error": "In our tests on over 100 crystals, our DFT code's and VASP's mean charges of an element differed by 0.01 e in the median, and by about 0.3 e at most, in perchlorates, where our DFT code's match a calculation with all the electrons."}, "notes": ["Sites are numbered by element in the order of the structure's list, and are given only where an element's atoms differ by 0.05 e or more.", "A Bader charge is not an oxidation state: in a salt it's usually smaller, and in an alloy it also counts how the atoms share the space.", "Our own script averages the atoms' charges, and gives any maximum of the density on a bond between two like atoms of a non-metal or metalloid to those atoms.", "Electrons between the atoms, as in an electride, count as an atom's unless the density has a maximum there.", "The remaining notes are on the crystal's structure and ground state.", "r²SCAN puts the magnetic metals Cr, Fe and Co too low in energy beside many of their compounds, so one that has been made can seem unstable, most of all where that element is among its competing phases."], "caution": "The crystal's structure or ground state is in some doubt; see the notes after the results.", "values": {"mean_charges_e": {"Sc": 1.55, "Co": -0.38, "Ge": -0.49}, "charges_of_unlike_sites_e": {"Ge1": -0.53, "Ge2": -0.44}, "mean_basin_volumes_Å3": {"Sc": 10.8, "Co": 13.3, "Ge": 17.2}}, "structure": {"cell": {"a": 5.372, "b": 13.868, "c": 6.99}, "sites": [["Sc", "8f", 0, 0.1129, 0.4067], ["Co", "4a", 0, 0, 0], ["Co", "8e", 0.25, 0.2722, 0.25], ["Ge", "8e", 0.25, 0.4429, 0.25], ["Ge", "8f", 0, 0.182, 0.0299]], "relaxed_in": "r²SCAN", "starting_structure": "a calculated one from the Alexandria database"}, "ground_state": {"method": "r²SCAN", "program": "our DFT code", "energy_above_hull_meV_per_atom": 18, "magnetic_order": "antiferromagnetic"}, "notes_on_the_results": {"notes": ["The remaining notes are on the crystal's structure and ground state.", "DFT often gives a metal weak moments that the real one lacks, so this one's may not be real."]}, "run_times": {"this_property": ["Our DFT code, r²SCAN single point with Bader charges (18 atoms, 360 k-points, spin-polarised): 4.8 min on 16 vCPUs (Intel Xeon)."]}}